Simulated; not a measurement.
{"formula": "P2TeSe6", "space_group": "R3", "property": "one free layer's structure and bands, and the energy to peel it off the crystal", "method": {"name": "r²SCAN+rVV10, with HSE06 for the gap that is marked so", "program": "dft", "known_error": "In our tests its exfoliation energies lay within the wide scatter of measurements for three crystals and 35% under the one measurement for a fourth, the gaps of 11 monolayers were on average a fifth narrower than tunnelling spectra give on a substrate (which itself narrows them), and the ionisation energies of three dichalcogenides were within 0.15 eV of the usual values on a substrate, so that with the narrow gaps their affinities came out 0.4 to 0.6 eV too large, while wide-gap BN's ionisation energy was 1.5 eV too small. Those tests were all without HSE06."}, "notes": ["The layer's other figures leave out spin–orbit coupling.", "The shortest contact between the crystal's layers is Se–Se.", "The layer was relaxed with about 14 Å of vacuum between its images, keeping its symmetry, and wasn't tested for distortions or unstable vibrations. Its cell is converged to about 0.3% by its stress, with any steps made between relaxations in fixed cells.", "The space group and the ground state are the bulk crystal's, as are the sizes of the errors in the later notes, though their warnings about the method hold for the layer too.", "The remaining notes are on the crystal's structure and ground state.", "The gap in r²SCAN+rVV10 is typically 20 to 30% too narrow, by our tests.", "With spin–orbit coupling a gap in r²SCAN+rVV10 is usually too narrow, so it needn't be nearer the real one than the gap without."], "caution": "Some of these results are doubtful; see the notes after them.", "structure": {"free_layer": {"layer_group_in_its_standard_setting": "p312", "cell": {"a": 6.466, "b": 6.466, "gamma": 120.0}, "columns": ["element", "x", "y", "height_Å"], "atoms": [["P", 0.0, 0.0, -1.118], ["P", 0.0, 0.0, 1.118], ["Te", 0.3333, 0.6667, 0.0], ["Se", 0.3269, 0.007, -1.748], ["Se", 0.6801, 0.6731, -1.748], ["Se", 0.993, 0.3199, -1.748], ["Se", 0.3269, 0.3199, 1.748], ["Se", 0.6801, 0.007, 1.748], ["Se", 0.993, 0.6731, 1.748]], "relaxed_in": "r²SCAN+rVV10"}, "bulk_crystal": {"cell": {"a": 6.466, "c": 20.009}, "sites": [["P", "3a", 0, 0, 0], ["P", "3a", 0, 0, 0.112], ["Te", "3a", 0, 0, 0.3881], ["Se", "9b", 0.0106, 0.6709, 0.8098], ["Se", "9b", 0.0183, 0.3342, 0.6357]], "relaxed_in": "r²SCAN+rVV10", "starting_structure": "a guess, made by putting other elements into another crystal's structure, and relaxing or resizing it with learned potentials"}}, "values": {"exfoliation_energy_meV_per_Å2": 16.5, "exfoliation_energy_meV_per_atom": 66, "layer_band_gap_eV": 1.71, "layer_gap_is_direct": false, "layer_least_direct_gap_eV": 1.84, "layer_valence_top_at": "a point 0.5 of the way from Γ to M", "layer_conduction_bottom_at": "K", "layer_band_gap_hse06_eV": 2.08, "layer_band_gap_with_spin_orbit_eV": 1.49, "layer_ionisation_energy_eV": 5.99, "layer_electron_affinity_eV": 4.27, "layer_magnetic_order": "none", "layer_thickness_between_outermost_nuclei_Å": 3.5, "layer_strain_when_freed_percent": 0.0, "layer_spacing_in_the_crystal_Å": 6.67, "shortest_contact_between_layers_Å": 3.81}, "ground_state": {"method": "r²SCAN+rVV10", "program": "dft", "energy_above_hull_meV_per_atom": 0, "magnetic_order": "none"}, "notes_on_the_results": {"notes": ["Where the edges lie is less sure than the gap, since other valleys may come close.", "In HSE06, by the DFT code, at the same positions and without spin–orbit coupling, the layer's gap is 2.08 eV, indirect by 0.13 eV. The crystal's gap in HSE06 is 1.84 eV.", "In the DFT code's r²SCAN+rVV10, the layer's gap is 1.49 eV with spin–orbit coupling and 1.71 eV without."]}, "run_times": {"this_property": ["r²SCAN+rVV10 single point, 11 runs (9 atoms): from 10 s to 19 s (both of those: 4×4×4 k-mesh) on 4 vCPUs (AMD EPYC), summing to 2.4 min.", "r²SCAN+rVV10 relaxation in a fixed cell, 2 runs (9 atoms, 16 k-points, cell with vacuum): 17 s (5 steps) and 24 s (7 steps) on 4 vCPUs (AMD EPYC).", "r²SCAN+rVV10 single point with band energies, 2 runs (9 atoms, 16 k-points, bands at 18 k-points, cell with vacuum): 22 s each on 4 vCPUs (AMD EPYC).", "r²SCAN+rVV10 single point with band energies, 2 runs (9 atoms, 16 k-points, bands at 41 k-points, cell with vacuum): 17 to 19 s each on 16 vCPUs (AMD EPYC).", "HSE06 single point with band energies (9 atoms, 32 k-points, bands at 5 k-points, cell with vacuum): 47 s on 32 vCPUs (AMD EPYC).", "HSE06 single point with band energies (9 atoms, 50 k-points, bands at 7 k-points): 33 s on 16 vCPUs (AMD EPYC).", "r²SCAN+rVV10+SOC single point with band energies, 2 runs (9 atoms, 12 k-points, cell with vacuum): 23 s (with a search for the band edges over many further k-points) and 25 s (bands at 14 k-points) on 16 vCPUs (AMD EPYC).", "Together these used 71 vCPU-minutes."]}}